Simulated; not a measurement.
{"defect": "Hf in place of Si", "place": "0.1 Å into the amorphous Hf₀.₅Zr₀.₅O₂ from interface 2, the first interface of SiO₂ with Hf₀.₅Zr₀.₅O₂", "stack": "Hf₀.₅Zr₀.₅O₂/SiO₂ on Si(001)", "series": ["Hf on the Si site of amorphous SiO₂ in a stack of Hf₀.₅Zr₀.₅O₂/SiO₂ on Si(001), by its depth at interface 2, the first interface of SiO₂ with Hf₀.₅Zr₀.₅O₂"], "model": "The clean cell has 289 atoms and is 10.9 × 10.9 Å in the plane. It repeats 16 Å of Si, 6 Å of amorphous SiO₂, 10 Å of amorphous Hf₀.₅Zr₀.₅O₂ and 6 Å of amorphous SiO₂, with no vacuum. The cell is a periodic stack of 16 Å of Si(001), at its own r²SCAN lattice in the plane, and 10 Å of amorphous Hf₀.₅Zr₀.₅O₂, of about 7.5 g/cm³, with 6 Å of amorphous SiO₂ between them on each side. The channel's two faces have 24 Si–O and 4 Si–H bonds, and 2 Si–Si between their own atoms. The film has just enough oxygen to close every shell. The learned potentials NEP89 and PET-MAD melted the film and cooled it over about 160 ps, with restraints that kept the faces' chosen bonds, the layers and a small dipole, and kept it from crystallising. It was chosen from several such quenches for a clean gap and a weak field in the channel, in r²SCAN, as HfO₂/SiO₂ on Si(001), whose elements were then changed. r²SCAN made and undid 12 defects in it, to let it settle, and relaxed its atoms and its period. A real interface has many local structures, and this is only one model.", "method": "Plane-wave PAW DFT in our DFT code, with waves that fade out about a cutoff of 510 eV and end at 561, the one k-point (¼, ¼, ¼) and 0.01 eV of Gaussian smearing. The meta-GGA r²SCAN and the screened hybrid HSE06 each relaxed all the atoms, at a fixed lattice. The learned potential PET-MAD, which knows no charge, relaxed 44 starts near this site and proposed 16 forms. Rough neutral single points, and then the relaxed states' orbitals, suggested which charges could be stable with the Fermi level between about -1.6 and 2.7 eV on HSE06's scale below. No charge past ±4 was tried, nor past ±2 in a cell that differs from the clean one only by an O atom or an added H. r²SCAN relaxed the likeliest forms, and some that were built by rule, with the charge 0, −1 or −2. In each charge that it held, it also relaxed any new form among the lowest two that another learned potential found from those forms and 32 or more distortions. That search had two rounds, whose starts and forms are counted together, repeats included. The second had more and other distortions, and handed up to twice as many forms to r²SCAN. HSE06 relaxed the lowest of them and further starts, with the charge 0, −1 or −2. Each charge's lowest state was then solved again, in every functional, with a free spin and a search for lower electronic states. A charge counts only if it stays at the defect. Its periodic images are removed by this study's own solution of Komsa and Pasquarello's model, with a Gaussian charge and a fitted dipole between layers of calculated permittivity, lined up at the far atoms. As a check, HSE06 relaxed each state again in a cell of twice the area, without that search. A layer's band edges are calculated apart, in the same functional on a k-mesh, and lined up by the potential at its inner atoms. They are the bulk material's, and lack a thin layer's confinement, though a monolayer's are those of the lone sheet. A crystal's have r²SCAN's shift from spin–orbit coupling, which nothing else has, and a glass's lie in the tails of its bands. No energy has vibrations or temperature.", "known_errors": "Against 10 measured levels of dangling bonds at Si and SiC under SiO₂, HSE06 was 0.58 eV off on average (28% of the gap). That failed our check, as it did no better between like cases than predicting no change. On Si its +1/0 levels were on average 0.31 eV too low (28%), and its 0/−1 levels 0.13 eV too high (12%). On SiC those of a C adatom over a second-layer C, which may not be the measured centre, were 2.01 eV too high (62%). Against 46 measured levels of main-group defects in bulk crystals, placed in the middle of such stacks' channels, HSE06 gave a value for 43, and was 0.13 eV off on average (7% of the gap). That missed our marks, but beat predicting no change between like cases. Against 24 measured levels of transition metals placed likewise, HSE06 was 0.18 eV off on average (13% of the gap). That passed our check. Against 9 measured levels in insulators, which are less surely assigned, HSE06 gave a value for 7, and was 0.54 eV off on average (8% of the insulator's calculated gap), mostly too low. That missed our marks, but beat predicting no change between like cases. Against 36 measured valence offsets at insulators, HSE06 was 0.73 eV off on average (36% of their size), mostly too low. That missed our marks, but beat predicting no change between like cases. HSE06's isotropic hyperfine couplings were a median of 22% from 9 measured ones. That missed our marks, but beat predicting no change between like cases. This stack's HSE06 barrier for holes from Si into amorphous SiO₂, as a mean over its interfaces, is 0.60 eV (13%) under the median of 4 laboratories' measurements. This stack's HSE06 barrier for electrons from the valence edge of Si into amorphous SiO₂, as a mean over its interfaces, is 0.63 eV (15%) under the median of 2 laboratories' measurements. A 4×4 k-mesh moved r²SCAN's formation energies of seven defects by up to 0.03 eV (about 1%) in a stack on Si that is 12 Å wide, and a Si vacancy's by 0.18 eV (about 5%) in one of 11 Å. The search for forms had one round unless the method says two, and it can miss a lower one, above all in a glass. After one round, a harder search put some charge over 0.1 eV lower in r²SCAN in 18 of 70 random defects, by 0.55 eV on average (19% of those formation energies) and up to 1.3. After two, a third round did so in 8 of 50 others, by 0.47 eV on average (23% of those formation energies) and up to 1.0. A state with fewer than two unpaired electrons had our DFT code's light search for lower electronic states, and its standard one lowered none of 180 such states. In 139 defects, VASP's r²SCAN levels on the same structures differed by 0.02 eV on average (0.8% of the first layer's HSE06 gap).", "notes": ["In HSE06's charge 0 and −1 the atoms that have moved or rebonded reach nearly or right across the cell, so that form may need its own periodic images. ", "The defect may have further levels in its own layer's wider gap, since a charge whose orbital lies in the bands of Si can't be kept on it here.", "A level within about 1 eV of an edge of amorphous Hf₀.₅Zr₀.₅O₂ may be that of a carrier which the glass traps by itself, beside the defect.", "At a level outside the gap of Si, one of the two charges would in time give its carrier to those bands. It stays at the defect here, since this thin cell's gap is wider or its own atoms hold it."], "conventions": "Edges, levels and orbitals count from each functional's own valence edge of Si, where that layer comes nearest to the defect. A formation energy has the Fermi level there, and exchanges atoms with hcp Hf and Si. A solid element has its r²SCAN structure, a dense k-mesh, and no spin unless it's Cr, Mn, Fe, Co or Ni. A hybrid's energy for a metal is a doubtful zero, as the program often warned there of an unstable state, and its search lowered Co and Ni by 0.1 to 0.3 eV an atom. Atoms keep their numbers in the clean stack. The near atoms' places count from the defect's centre, with z across the layers. Each is at its periodic image nearest that, so a bond may cross the cell's edge. An IAO charge is an atom's charge in our DFT code's intrinsic atomic orbitals. A distortion includes any shift of whole layers against each other, which so small a cell can exaggerate.", "the_site_in_the_clean_stack_in_HSE06": {"atoms": [{"atom": "Si135", "bonds_angstrom": ["O 1.566", "O 1.608", "O 1.615", "O 1.700"], "bond_angles_degrees": [99.1, 108.4, 110.0, 111.0, 113.6, 114.3], "iao_charge": 1.74}]}, "band_edges_eV": {"HSE06": {"Si": {"valence": 0.0, "conduction": 1.13}, "amorphous SiO₂": {"valence": -3.47, "conduction": 4.0}, "amorphous Hf₀.₅Zr₀.₅O₂": {"valence": -3.11, "conduction": 2.2}}, "HISS": {"Si": {"valence": 0.0, "conduction": 1.41}, "amorphous SiO₂": {"valence": -3.99, "conduction": 4.55}, "amorphous Hf₀.₅Zr₀.₅O₂": {"valence": -3.54, "conduction": 2.57}}, "TASK": {"Si": {"valence": 0.0, "conduction": 1.0}, "amorphous SiO₂": {"valence": -3.22, "conduction": 5.27}, "amorphous Hf₀.₅Zr₀.₅O₂": {"valence": -2.84, "conduction": 2.16}}, "r²SCAN": {"Si": {"valence": 0.0, "conduction": 0.76}, "amorphous SiO₂": {"valence": -2.88, "conduction": 3.48}, "amorphous Hf₀.₅Zr₀.₅O₂": {"valence": -2.63, "conduction": 1.59}}, "G₀W₀ from HSE06, in the bulk crystal, on HSE06's scale, with no like correction to the defect's levels": {"known_error": "G₀W₀'s edges aren't shown to be better than the hybrids'. It has no vertex terms or vibrations, its gap of Si is 1.41 eV, or 26% over the 1.12 measured at room temperature, and a start from r²SCAN made seven crystals' gaps 6 to 15% narrower.", "Si": {"valence": -0.55, "conduction": 0.86}}}, "lowest held charges as the Fermi level rises through the gap of Si": {"HSE06": ["0"], "HISS": ["0"], "TASK": ["0"], "r²SCAN": ["0"]}, "charge_transition_levels": [{"charges": "0/−1", "eV": {"HSE06": 2.26, "HISS": 2.58, "TASK": 2.35, "r²SCAN": 2.01}, "against Si": {"over the conduction edge": ["HSE06", "HISS", "TASK", "r²SCAN"]}, "in_HSE06": {"both_charges_can_be_the_lowest": true, "mass_weighted_distortion_angstrom_root_u": 21.8, "note": "The two charges differ in their bonds, so the distortion and any relaxation energy include that rebonding, which may have a barrier.", "from the edges of Si, eV": {"over_valence": 2.26, "under_conduction": -1.13}, "from the edges of amorphous SiO₂, eV": {"over_valence": 5.73, "under_conduction": 1.74}, "from the edges of amorphous Hf₀.₅Zr₀.₅O₂, eV": {"over_valence": 5.36, "under_conduction": -0.05}, "at the fixed atoms of charge −1": {"vertical_level_eV": -0.01, "relaxation_energy_eV": 2.27}}}], "charge_states": [{"charge": "0", "formation_energy_eV": {"HSE06": -1.91, "HISS": -1.86, "r²SCAN": -2.14}, "in_HSE06": {"net_spin_moment_mu_B": 0, "atoms": [{"atom": "Hf290", "bonds_angstrom": {"O173": 1.908, "O143": 1.958, "O264": 2.019, "O200": 2.074, "O256": 2.278}, "iao_charge": 1.59}, {"atom": "O132", "bonds_angstrom": {"Si271": 1.593, "Hf239": 1.971}, "bond_angles_degrees": [135.5], "iao_charge": -0.83, "iao_charge_in_the_clean_stack": -0.88}, {"atom": "Hf285", "bonds_angstrom": {"O183": 2.021, "O234": 2.077, "O231": 2.078, "O151": 2.081, "O225": 2.125, "O179": 2.144}, "iao_charge": 1.52, "iao_charge_in_the_clean_stack": 1.52}, {"atom": "O158", "bonds_angstrom": {"Zr144": 2.034, "Zr245": 2.146, "Zr260": 2.193}, "bond_angles_degrees": [99.2, 123.1, 132.7], "iao_charge": -0.81, "iao_charge_in_the_clean_stack": -0.83}, {"atom": "Zr230", "bonds_angstrom": {"O265": 1.978, "O277": 2.028, "O252": 2.102, "O139": 2.14, "O130": 2.216, "O249": 2.334, "O163": 2.646}, "iao_charge": 1.63, "iao_charge_in_the_clean_stack": 1.57}, {"atom": "O173", "bonds_angstrom": {"Hf290": 1.908, "Hf140": 1.98}, "bond_angles_degrees": [152.0], "iao_charge": -0.72, "iao_charge_in_the_clean_stack": -0.85}, {"atom": "Zr208", "bonds_angstrom": {"O128": 2.046, "O277": 2.115, "O125": 2.124, "O286": 2.147, "O256": 2.156, "O273": 2.193, "O200": 2.317}, "iao_charge": 1.56, "iao_charge_in_the_clean_stack": 1.59}, {"atom": "Hf239", "bonds_angstrom": {"O241": 1.967, "O132": 1.971, "O231": 2.041, "O215": 2.14, "O286": 2.196, "O273": 2.682}, "iao_charge": 1.62, "iao_charge_in_the_clean_stack": 1.62}], "new_bonds_angstrom": {"O143–Hf290": 1.96, "O163–Zr230": 2.65, "O173–Hf290": 1.91, "Hf182–O252": 2.21, "O200–Hf290": 2.07, "Hf239–O286": 2.2, "Zr245–O249": 2.65, "O256–Hf290": 2.28, "O264–Si269": 1.63, "O264–Hf290": 2.02}, "broken_bonds_angstrom": {"O132–Hf285": 3.45, "O158–Zr230": 3.61, "O173–Zr208": 3.2, "Hf239–O256": 3.01, "O252–Si269": 3.68}, "largest_move_of_a_host_atom_angstrom": {"within 5 Å": 1.38, "beyond": 0.79}, "included_correction_for_periodic_images_eV": 0.0, "near_atoms_angstrom": {"Hf290": [0.0, 0.0, 0.0], "O173": [1.48, 0.81, -0.9], "O143": [0.26, -1.84, -0.63], "O264": [-1.87, 0.5, -0.59], "O200": [0.67, -0.22, 1.95], "O256": [-0.26, 2.0, 1.06], "O284": [-2.05, 0.35, 2.43], "Si271": [1.33, -2.93, -0.15], "Zr208": [1.61, 1.89, 2.12], "Zr216": [-2.26, 2.02, 1.24], "O183": [-2.11, -2.49, 1.05], "O225": [1.2, -2.86, 1.53], "Si269": [-3.48, 0.35, -0.79], "O277": [3.07, 0.37, 1.97], "O127": [2.8, -2.44, -0.55], "Hf140": [3.19, 1.81, -0.9], "O286": [2.2, 3.11, 0.45], "Hf285": [-0.73, -3.42, 2.2], "O241": [0.26, 3.93, -1.34], "O249": [-4.09, -0.85, 0.17], "O234": [-1.38, -1.92, 3.48], "O139": [4.14, -0.14, -0.8], "O163": [-3.96, 1.53, 0.21], "O128": [1.01, 1.4, 4.01], "Zr245": [-3.21, -1.42, 2.61], "O132": [1.04, -4.44, -0.58], "Zr260": [-3.85, -2.89, -0.29], "Hf239": [0.75, 4.75, 0.38], "O273": [0.85, 3.8, 2.89], "O130": [4.24, -1.91, 1.77], "O252": [4.48, 2.08, 0.61], "Zr230": [4.92, 0.11, 1.18], "O125": [3.36, 2.81, 2.9], "O231": [-0.88, -5.25, 1.22], "O265": [-4.77, 0.14, 2.75], "O158": [-4.37, -3.06, 1.84], "O151": [0.16, -4.39, 3.81], "O179": [-2.37, -4.42, 3.16], "O215": [2.44, 5.42, 1.51], "Zr144": [4.9, -3.83, 2.8]}}, "higher_forms_without_the_electronic_search": {"r²SCAN": [{"eV_higher": 0.65, "net_spin_moment_mu_B": 0, "new_bonds_angstrom": {"Hf140–O241": 2.16, "Hf140–O264": 2.0, "O143–Hf290": 1.96, "O163–Hf290": 2.08, "O173–Hf290": 1.96, "O200–Hf290": 2.47, "Zr208–O264": 2.07, "Zr216–O252": 2.07, "O256–Hf290": 2.34, "O264–Hf290": 2.07}, "broken_bonds_angstrom": {"O132–Hf285": 3.18, "O139–Hf140": 3.67, "Hf140–O252": 5.08, "O173–Zr208": 4.18, "Zr216–O264": 4.55, "Zr230–O252": 3.25}}, {"eV_higher": 1.16, "net_spin_moment_mu_B": 0, "new_bonds_angstrom": {"O121–Hf239": 2.78, "O139–Hf290": 2.7, "O143–Hf290": 1.95, "O173–Hf290": 1.95, "O190–Zr230": 2.4, "O200–Hf290": 2.14, "Zr245–O249": 2.6, "O256–Hf290": 2.68, "O264–Hf290": 1.9}, "broken_bonds_angstrom": {"O173–Zr208": 3.81}}, {"eV_higher": 1.32, "net_spin_moment_mu_B": 0, "new_bonds_angstrom": {"O143–Hf290": 1.98, "O165–Zr274": 2.42, "O173–Hf290": 1.93, "O200–Hf290": 2.14, "O225–Hf290": 2.39, "O264–Hf290": 1.86}, "broken_bonds_angstrom": {"O173–Zr208": 3.33}}, {"eV_higher": 1.52, "net_spin_moment_mu_B": 0, "new_bonds_angstrom": {"O143–Hf290": 2.01, "O173–Hf290": 1.94, "O200–Hf290": 2.2, "O225–Hf290": 2.22, "O236–Si271": 1.86, "O264–Hf290": 1.87}, "broken_bonds_angstrom": {"O132–Hf285": 3.68, "O173–Zr208": 3.23, "O225–Si271": 3.17, "Hf239–O273": 2.87}}, {"eV_higher": 1.61, "net_spin_moment_mu_B": 0, "new_bonds_angstrom": {"O143–Hf290": 1.93, "O165–Zr274": 2.33, "O173–Hf290": 1.9, "O264–Hf290": 1.82}, "broken_bonds_angstrom": {"O173–Zr208": 4.18}}]}}, {"charge": "−1", "formation_energy_eV": {"HSE06": 0.34, "HISS": 0.72, "r²SCAN": -0.13}, "in_HSE06": {"net_spin_moment_mu_B": 1, "atoms": [{"atom": "Hf290", "bonds_angstrom": {"O264": 1.915, "O143": 1.963, "O173": 1.975, "O200": 2.18, "O139": 2.645, "O256": 2.697}, "iao_charge": 1.46}, {"atom": "Zr208", "bonds_angstrom": {"O128": 2.131, "O277": 2.133, "O125": 2.184, "O286": 2.197, "O200": 2.216, "O256": 2.236, "O273": 2.319}, "iao_charge": 1.32, "iao_charge_in_the_clean_stack": 1.59}, {"atom": "O173", "bonds_angstrom": {"Hf140": 1.915, "Hf290": 1.975}, "bond_angles_degrees": [107.9], "iao_charge": -0.72, "iao_charge_in_the_clean_stack": -0.85}], "new_bonds_angstrom": {"O139–Hf290": 2.65, "O143–Hf290": 1.96, "O173–Hf290": 1.98, "O190–Zr230": 2.39, "O200–Hf290": 2.18, "Zr245–O249": 2.64, "O256–Hf290": 2.7, "O264–Hf290": 1.91}, "broken_bonds_angstrom": {"O173–Zr208": 3.83}, "largest_move_of_a_host_atom_angstrom": {"within 5 Å": 1.41, "beyond": 0.6}, "hirshfeld_spins": {"Zr208": 0.4, "Hf290": 0.19, "Hf140": 0.14}, "hyperfine_couplings_MHz": [{"atom": "Hf290", "isotope": "Hf-177", "isotropic": 69.6, "principal_values": [58.7, 61.6, 88.6]}, {"atom": "Zr208", "isotope": "Zr-91", "isotropic": -27.6, "principal_values": [-57.4, -20.5, -4.9]}, {"atom": "Hf140", "isotope": "Hf-177", "isotropic": -1.6, "principal_values": [-9.8, -6.6, 11.6]}, {"atom": "O286", "isotope": "O-17", "isotropic": -1.5, "principal_values": [-11.6, 2.3, 4.6]}], "localised_orbitals": [{"eV": 0.33, "spin": "up", "filling": 1.0, "share_on_the_near_atoms": 0.89, "largest_shares": {"Zr208": 0.34, "Hf290": 0.15, "Hf140": 0.1, "O286": 0.07}}], "included_correction_for_periodic_images_eV": -0.11, "near_atoms_angstrom": {"Hf290": [0.53, 0.1, -0.17], "O264": [-1.32, 0.58, -0.3], "O143": [0.44, -1.78, -0.72], "O200": [0.81, -0.08, 1.98], "O173": [1.45, 1.09, -1.62], "O256": [0.07, 2.46, 1.06], "Zr216": [-1.97, 1.93, 0.96], "O139": [3.05, -0.68, -0.35], "O284": [-1.99, 0.5, 2.48], "Si271": [1.17, -3.03, -0.05], "O225": [1.18, -2.7, 1.6], "Zr208": [1.94, 1.82, 2.11], "O183": [-2.22, -2.62, 1.0], "Hf140": [3.19, 1.58, -0.98], "O277": [3.36, 0.23, 2.08], "O286": [2.72, 2.98, 0.42], "O127": [2.61, -3.27, -0.76], "Si269": [-4.27, 0.61, -0.85], "O128": [1.13, 1.4, 4.04], "O273": [1.11, 3.82, 2.96], "O125": [3.79, 2.82, 2.71]}}, "higher_forms_without_the_electronic_search": {"r²SCAN": [{"eV_higher": 0.68, "net_spin_moment_mu_B": 1, "new_bonds_angstrom": {"O139–Hf290": 2.25, "Hf140–O241": 2.04, "O143–Hf290": 1.97, "O165–Zr274": 2.43, "O173–Hf290": 1.99, "O190–Zr230": 2.39, "O200–Hf290": 2.22, "Zr245–O249": 2.62, "O264–Hf290": 1.95}, "broken_bonds_angstrom": {"O132–Hf285": 3.26, "O139–Hf140": 3.71, "Hf140–O252": 3.3, "O173–Zr208": 3.96}}, {"eV_higher": 0.74, "net_spin_moment_mu_B": 1, "new_bonds_angstrom": {"O143–Hf290": 1.99, "O165–Zr274": 2.46, "O173–Hf290": 1.97, "O190–Zr230": 2.6, "O200–Hf290": 2.05, "O225–Hf290": 2.35, "O264–Hf290": 1.86}, "broken_bonds_angstrom": {"Hf140–O286": 2.93}}]}}], "to_add_to_HSE06's_formation_energies_eV": {"with Si from amorphous SiO₂ that is in equilibrium with the element O": -8.58}, "charges_tried_and_not_held": {"HSE06": {"−2": "an electron lay in the stack's own empty states, wholly or in part"}, "r²SCAN": {"−2": "an electron lay in the stack's own empty states, wholly or in part"}}, "agreement_of_the_functionals": {"formation_energies_of_one_sign": "1 of 2"}, "run_times": ["r²SCAN relaxation in our DFT code (289 atoms): 153 s on 16 vCPUs (AMD EPYC).", "search of the defect's forms with the learned potential PET-MAD, 2 runs (289 atoms): 325 to 372 s each on 16 vCPUs (Intel Xeon).", "r²SCAN single point with a search for lower states in our DFT code (289 atoms): 189 s on 32 vCPUs (AMD EPYC).", "r²SCAN rough single points on the proposed forms in our DFT code, 5 runs (289 atoms): 55 to 239 s each on 16 vCPUs (AMD EPYC 9755, Intel Xeon 6975P-C).", "r²SCAN relaxation in our DFT code, 16 runs (289 atoms): 14 to 45 s each on one H100.", "relaxations with a learned potential, and not DFT, 4 runs (289 atoms): 10 to 17 s each on one shared H100.", "r²SCAN single point with a search for lower states in our DFT code, 2 runs (289 atoms): 24 s each on one H100.", "HSE06 relaxation in our DFT code (289 atoms): 484 s on 32 vCPUs (AMD EPYC).", "HSE06 single point with a search for lower states in our DFT code (289 atoms): 1,316 s on 32 vCPUs (AMD EPYC).", "HSE06 relaxation in our DFT code, 5 runs (289 to 578 atoms): 27 to 239 s each on one H100.", "HSE06 single point with a search for lower states in our DFT code, 3 runs (289 atoms): 70 to 255 s each on one H100.", "HISS single point with a search for lower states in our DFT code, 2 runs (289 atoms): 101 to 126 s each on one H100.", "HISS single point with a search for lower states in our DFT code (289 atoms): 1,552 s on 32 vCPUs (AMD EPYC).", "TASK single point with a search for lower states in our DFT code, 2 runs (289 atoms): 20 to 22 s each on one H100.", "TASK single point with a search for lower states in our DFT code (289 atoms): 173 s on 32 vCPUs (AMD EPYC).", "HSE06 relaxation in our DFT code (578 atoms): 70 s on one H200."]}